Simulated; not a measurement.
{"formula": "ScNiRu2Ga4", "space_group": "R-3m", "property": "Mössbauer parameters", "of": {"nucleus": "99Ru"}, "method": {"name": "r²SCAN", "program": "dft", "known_error": "In our tests its isomer shifts missed 11 measured ones by 0.06 mm/s on average, of a range of 1.9."}, "notes": ["The parameters are for atoms at rest. Velocities are for the γ ray of 89.4 keV. The coupling is eQVzz, for the excited level's tabulated quadrupole moment Q of +231 mb (Stone, IAEA, INDC(NDS)-0833, 2021).", "The isomer shift is against Ru metal, from the density at the nucleus by a straight line that is fitted to the measured shifts of 11 sites. Four of those are complex ions, which we calculated in salts of our own choice. We haven't compared this nucleus's calculated couplings with measured ones."], "values": {"sites": {"Ru": {"isomer_shift_mm_per_s": -0.43, "quadrupole_coupling_mm_per_s": 0.06, "Vzz_1e21_V_per_m2": 0.78, "asymmetry": 0, "Vzz_axis": "along c (towards a neighbouring Ga)"}}}, "structure": {"cell": {"a": 4.191, "c": 23.009}, "sites": [["Sc", "3a", 0, 0, 0], ["Ni", "3b", 0, 0, 0.5], ["Ru", "6c", 0, 0, 0.2418], ["Ga", "6c", 0, 0, 0.1308], ["Ga", "6c", 0, 0, 0.3923]], "relaxed_in": "r²SCAN", "starting_structure": "a calculated one from the Alexandria database"}, "ground_state": {"method": "r²SCAN", "program": "dft", "energy_above_hull_meV_per_atom": 110, "magnetic_order": "none"}, "notes_on_the_results": {"notes": ["By Löwdin's projections, Ru's d orbitals hold 7.58 electrons, and dxy + dx²−y² − (dxz + dyz)/2 − dz² is +0.03, with z along the axis of Vzz. These counts move charge from anions to cations, so they compare only between sites with like neighbours, and to about 0.03 electron. A positive imbalance makes Vzz more positive, but uneven p orbitals, which aren't counted, often outweigh it."]}, "run_times": {"this_property": ["r²SCAN single point with electric field gradients (8 atoms, 4,000 k-points): 26 s on 16 vCPUs (Intel Xeon).", "r²SCAN single point with electric field gradients (8 atoms, 1,728 k-points): 53 s on 4 vCPUs (Intel Xeon).", "r²SCAN single point (8 atoms, 864 k-points): 24 s on 4 vCPUs (AMD EPYC).", "Together these used 12 vCPU-minutes."]}}